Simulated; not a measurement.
{"formula": "YCoH4", "space_group": "Cmcm", "property": "magnetic ground state among collinear orders", "method": {"name": "r²SCAN", "program": "dft", "known_error": "On insulators without a U in our tests, it told rightly whether a magnet has a net moment or is an antiferromagnet in 124 of 135, missed measured ordered moments by 0.4 μB on average, and gave an order to 9 of 22 that really have none. Its competing phases and elements may have used any of our builds. Put on one zero, their energies agreed within 0.13 meV per atom in nine of ten, but about one magnetic run in fifty ended in another state."}, "notes": ["The moments are spins alone, and a site's is that within a sphere whose radius is about 0.4 of its atom's shortest bond."], "caution": "Some of these results are doubtful; see the notes after them.", "structure": {"cell": {"a": 3.582, "b": 11.611, "c": 4.742}, "sites": [["Y", "4c", 0, 0.3663, 0.25], ["Co", "4c", 0, 0.0965, 0.25], ["H", "4a", 0, 0, 0], ["H", "4c", 0, 0.5918, 0.25], ["H", "8f", 0, 0.193, 0.0007]], "relaxed_in": "r²SCAN", "starting_structure": "a calculated one from the Alexandria database"}, "values": {"magnetic_order": "antiferromagnetic", "kind_of_order_is_decided_in_this_method": true, "net_moment_μB_per_formula_unit": 0.0, "site_moments_μB": {"Co": [1.22, -1.22]}, "list_of_orders": [{"order": "the ground state's order (spins opposed in all of the Co–Co pairs at 3.21 Å, all at 3.62 Å and half at 4.64 Å)", "energy_meV_per_magnetic_atom": -151}, {"order": "spins opposed in half of the Co–Co pairs at 3.21 Å, all at 3.62 Å and half at 4.64 Å", "energy_meV_per_magnetic_atom": -150}, {"order": "spins opposed in none of the Co–Co pairs at 3.21 Å, all at 3.62 Å and half at 4.64 Å", "energy_meV_per_magnetic_atom": -93}, {"order": "spins opposed in all of the Co–Co pairs at 3.21 Å, none at 3.62 Å and none at 4.64 Å", "energy_meV_per_magnetic_atom": -37}, {"order": "parallel spins (1.0 μB on Co)", "energy_meV_per_magnetic_atom": 0}]}, "ground_state": {"method": "r²SCAN", "program": "dft", "energy_above_hull_meV_per_atom": 0}, "notes_on_the_results": {"notes": ["By their coarse meshes of k-points, the list's energies can be several meV off.", "Spins are opposed in all of the Co–Co pairs at 3.26 Å and in all at 3.58 Å. The spins form alternating (112) layers, 1.9 Å apart.", "This is the lowest state found from ten collinear starts. The list's distances and energies, per Co, are from rougher runs with fewer k-points, on the structure relaxed from parallel spins. With the two compared states relaxed and with the full k-points, this state lies 169 meV per Co below parallel spins. The list leaves out further states, from −29 up.", "By our own fit to the orders' energies, the couplings compete. So a non-collinear order, which this search leaves out, may be lower.", "Calculated moments can open a gap as narrow as this crystal's in one that is really a metal, as r²SCAN's do in TaSe₂, though a real gap may also be wider."]}}